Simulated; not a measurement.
{"subject": "Segregation of W in place of Al to the Σ3 (112)[1-10] symmetric tilt boundary of IrAl (CsCl type)", "series": ["Guests in place of Al at the Σ3 (112)[1-10] symmetric tilt boundary of IrAl (CsCl type), in which the guest changes", "W in place of Al at the grain boundaries of IrAl (CsCl type), in which the boundary changes"], "method": "Plane-wave PAW r²SCAN, at a cutoff of 570 eV, with no spin–orbit coupling, zero-point energy or entropy. The periodic cell has 160 sites and one guest for every 0.88 nm² of the boundary, 9.9 Å from its images. Its size is fixed, and its second boundary, whose atoms are held, is 12.4 Å away. The learned potential PET-MAD proposed forms at the boundary from 30 starts. r²SCAN relaxed 3 of those forms, mostly the likeliest to be lowest. The perfect crystal, in a cell of 128 sites, was searched likewise. Throughout, the perfect crystal included, the guest replaces one Al atom. It may prefer another sort of site, which isn't compared here. A guest beside a vacancy wasn't tried, and a large one may lie lower there. Relaxations ran to 0.015 eV/Å, looser than the program's default, on 4 k-points with a Gaussian smearing of 0.25 eV. Each energy is a single point on 27 k-points, at a smearing of 0.15 eV, with a search for lower electronic states, extrapolated to no smearing. In those the program solves a few k-points and interpolates to the rest, which isn't its default, and the search's trials take a coarser mesh. The other cells' meshes are about as dense. The other methods are such single points on r²SCAN's lowest structures, scaled to their own volume of IrAl: PBEsol (330 eV, lengths × 0.9984) and RPBE (330 eV, lengths × 1.0128). Neighbours are an element's atoms up to 1.25 times as far as its nearest. A segregation energy is a form's energy less that of the guest's lowest form in the perfect crystal, so a negative one means that the boundary binds it. Whether the guest would dissolve or precipitate isn't tested.", "known_errors": "In our tests on 6 cases in conducting compounds, twice the area moved the lowest segregation energy by 0.03 eV on average (3% of the mean size, and at most 0.05 eV), and the change in the work of separation by 0.02 eV on average (2% of the mean size, and at most 0.03 eV). Harder searches on other potentials found a form over 0.05 eV lower, in the bulk or at the boundary, in 1 of 20 random cases, and on the faces in 1 of 20. The wider cells were of NiAl, RuAl and TiN, the searches were in those, ZrN and TaN, and neither had a silicide or an antisite. Perfect IrAl is barely stable against vacancies, and in r²SCAN slightly unstable. ", "lab_check": "Too few measurements could be compared to pass or fail our segregation energies in conducting compounds. Against the only one, a loosely measured free energy in NiAl, r²SCAN bound the guest too strongly, by 438% of the measured size.", "clean_boundary": {"method": "r²SCAN", "crystal": "CsCl type", "sigma": 3, "disorientation_deg": 60.0, "energy_J_m2": 0.603, "excess_volume_A": 0.17, "work_of_separation_J_m2": 4.16, "roomiest_hole_radius_A": 1.9, "roomiest_hole_radius_in_the_bulk_A": 1.67, "repeat_in_coincidence_cells": 1, "found_by": "A search of 1,282 trials on interatomic potentials, ranked by the learned PET-MAD, varied the grains' slide, the boundary's number of atoms and its repeat, at the crystal's composition. r²SCAN relaxed the lowest candidates, and this is the lowest of those that ended soundly, or the simplest that ties with it."}, "in_the_perfect_crystal": [{"form": "in place of Al", "r²SCAN": {"site_without_the_guest": {"neighbours": "8 Ir at a mean 2.59 Å and 6 Al at a mean 2.99 Å", "Voronoi_volume_A3": 13.4}, "guest_to_neighbours_A": {"Ir": [2.61, 2.61, 2.61, 2.61, 2.61, 2.61, 2.61, 2.61], "Al": [3.03, 3.03, 3.03, 3.03, 3.03, 3.03]}, "guest_Voronoi_volume_A3": 13.8, "largest_move_of_the_host_A": 0.03, "guest_Bader_charge_e": 1.24, "guest_Hirshfeld_moment_muB": 0.0}, "PBEsol": {"guest_Hirshfeld_moment_muB": 0.0}, "RPBE": {"guest_Hirshfeld_moment_muB": 0.0}}], "at_the_boundary": [{"form": "in place of Al, on the plane (the roomiest site)", "such_places_per_nm2": 4.56, "r²SCAN": {"site_without_the_guest": {"neighbours": "8 Ir at a mean 2.65 Å and 6 Al at a mean 3.04 Å", "Voronoi_volume_A3": 14.3}, "guest_to_neighbours_A": {"Ir": [2.52, 2.65, 2.66, 2.66, 2.68, 2.69, 2.72, 2.72], "Al": [2.89, 2.9, 3.01, 3.02, 3.21, 3.22]}, "guest_Voronoi_volume_A3": 14.4, "largest_move_of_the_host_A": 0.22, "guest_Bader_charge_e": 1.14, "guest_Hirshfeld_moment_muB": 0.0, "segregation_energy_eV": -1.53}, "PBEsol": {"guest_Hirshfeld_moment_muB": 0.0}, "RPBE": {"guest_Hirshfeld_moment_muB": 0.0}}, {"form": "in place of Al, 1.3 Å from the plane", "such_places_per_nm2": 9.11, "r²SCAN": {"site_without_the_guest": {"neighbours": "7 Ir at a mean 2.60 Å and 6 Al at a mean 2.94 Å", "Voronoi_volume_A3": 13.9}, "guest_to_neighbours_A": {"Ir": [2.57, 2.61, 2.65, 2.65, 2.68, 2.68, 2.7], "Al": [2.61, 3.0, 3.0, 3.04, 3.05, 3.13]}, "guest_Voronoi_volume_A3": 14.4, "largest_move_of_the_host_A": 0.09, "guest_Bader_charge_e": 0.82, "guest_Hirshfeld_moment_muB": 0.0, "segregation_energy_eV": -0.95}}, {"form": "in place of Al, 2.5 Å from the plane (the tightest site)", "such_places_per_nm2": 9.11, "r²SCAN": {"site_without_the_guest": {"neighbours": "8 Ir at a mean 2.60 Å and 6 Al at a mean 3.00 Å", "Voronoi_volume_A3": 13.5}, "guest_to_neighbours_A": {"Ir": [2.53, 2.53, 2.59, 2.62, 2.63, 2.68, 2.68, 2.7], "Al": [2.96, 2.96, 3.02, 3.08, 3.08, 3.11]}, "guest_Voronoi_volume_A3": 13.8, "largest_move_of_the_host_A": 0.09, "guest_Bader_charge_e": 1.25, "guest_Hirshfeld_moment_muB": 0.0, "segregation_energy_eV": -0.78}}], "lowest_form": {"segregation_energy_eV": {"r²SCAN": -1.53, "PBEsol": -1.46, "RPBE": -1.34}, "agreement": "The methods agree on the sign. In r²SCAN, PBEsol and RPBE the boundary binds the guest. They span 0.19 eV, or 12% of the largest."}, "cohesion": {"method": "The cell is parted at a cut whose work is within 3% of the least that was found for the clean boundary, by 13 Å of vacuum, with a dipole correction, and relaxed. The change in the work of separation is the guest's energy on the faces less that in its lowest form at the boundary (Rice and Wang's measure), so a positive one strengthens it and a negative one embrittles it. This is ideal brittle parting, with no plasticity, and it matters only as far as the guest gathers there. r²SCAN relaxed 3 of the potential's forms on the faces.", "lab_check": "Too few measurements could be compared to pass or fail our changes to cohesion in conducting compounds. r²SCAN had the right sign for 0 of 2 guests that mechanical tests find to strengthen NiAl's boundaries, or for 2 of 2 with the guest left where the cut finds it. No other compound was checked.", "with_the_guest_in_its_lowest_form_on_or_just_under_either_face": {"form": "in place of Al, 0.9 Å beneath the outermost plane of a face that ends in Al and Ir, though open to the vacuum", "r²SCAN": {"site_without_the_guest": {"neighbours": "7 Ir at a mean 2.62 Å and 5 Al at a mean 3.00 Å"}, "guest_to_neighbours_A": {"Ir": [2.44, 2.44, 2.51, 2.7, 2.78, 2.79, 2.79], "Al": [2.9, 2.9, 3.12, 3.12, 3.19]}, "largest_move_of_the_host_A": 0.07, "guest_Bader_charge_e": 1.23, "guest_Hirshfeld_moment_muB": 0.0, "change_in_work_function_eV": 0.03, "segregation_energy_eV": -2.73}, "PBEsol": {"guest_Hirshfeld_moment_muB": 0.0}, "RPBE": {"guest_Hirshfeld_moment_muB": 0.0}, "change_in_work_of_separation_eV_per_guest": {"r²SCAN": -1.2, "PBEsol": -1.06, "RPBE": -1.01}, "at_this_coverage": {"r²SCAN": {"J_m2": -0.22, "percent_of_the_clean_work": -5.3}}, "agreement": "The methods agree on the sign. In r²SCAN, PBEsol and RPBE it lowers the work of separation of the boundary. They span 0.19 eV, or 16% of the largest."}, "with_the_guest_left_where_that_cut_finds_it": {"form": "in place of Al, in the outermost plane of a face that ends in Al and Ir", "r²SCAN": {"site_without_the_guest": {"neighbours": "5 Ir at a mean 2.58 Å and 3 Al at a mean 2.93 Å"}, "guest_to_neighbours_A": {"Ir": [2.51, 2.51, 2.53, 2.56, 2.58], "Al": [2.91, 2.91, 3.06]}, "largest_move_of_the_host_A": 0.1, "guest_Bader_charge_e": 1.02, "guest_Hirshfeld_moment_muB": 0.19, "change_in_work_function_eV": 0.0, "segregation_energy_eV": -1.26}, "PBEsol": {"guest_Hirshfeld_moment_muB": 0.0}, "RPBE": {"guest_Hirshfeld_moment_muB": 0.0}, "change_in_work_of_separation_eV_per_guest": {"r²SCAN": 0.26, "PBEsol": 0.37, "RPBE": 0.29}, "at_this_coverage": {"r²SCAN": {"J_m2": 0.05, "percent_of_the_clean_work": 1.1}}, "agreement": "The methods agree on the sign. In r²SCAN, PBEsol and RPBE it raises the work of this parting, which isn't the easiest. They span 0.11 eV, or 30% of the largest."}}, "structure": {"about": "The lowest form at the boundary, relaxed in r²SCAN, in Å, from the guest outwards. The boundary is normal to z.", "cell": [[8.467, 5.185, 0.0], [-8.467, 5.185, 0.0], [0.0, 0.0, 24.784]], "atoms": "W 0.00 0.00 0.00; Ir -0.01 -2.51 0.25; Ir 2.04 1.04 -1.34; Ir -2.05 1.04 -1.34; Ir 0.00 -0.57 -2.60; Ir 2.04 1.00 1.43; Ir -2.05 1.00 1.42; Ir 0.00 -0.69 2.63; Ir -0.01 2.72 0.04; Al 2.08 -1.55 -1.28; Al -2.08 -1.55 -1.28; Al 2.13 -1.60 1.40; Al -2.14 -1.60 1.40; Al 0.00 2.00 -2.51; Al 0.00 1.92 2.58; Al 0.00 -3.19 -2.42; Al 0.00 -3.31 2.62; Al 4.23 0.18 0.06; Al -4.23 0.18 0.06; Al 2.12 0.24 -3.74; Al -2.13 0.24 -3.74; Al 2.12 0.18 3.82; Al -2.12 0.18 3.82; Al 2.13 3.60 1.39; Al -2.14 3.60 1.39; Al 2.13 3.64 -1.29; Al -2.14 3.64 -1.29; Ir 4.18 -2.41 0.05; Ir -4.19 -2.41 0.04; Ir 2.11 -2.35 -3.73; Ir -2.11 -2.35 -3.73; Ir 4.22 -0.63 -2.47; Ir -4.22 -0.63 -2.47; Ir 4.22 -0.68 2.59; Ir -4.22 -0.68 2.59; Ir 2.11 -2.41 3.85; Ir -2.12 -2.41 3.85; Al 0.00 -5.08 0.06; Ir 0.00 1.13 -5.00; Ir 2.13 2.83 -3.73; Ir -2.14 2.83 -3.73; Ir 0.00 1.06 5.05; Ir 0.00 4.48 2.59; Ir 0.00 4.55 -2.48; Al 0.00 -1.49 -4.97; Ir 2.13 2.78 3.83; Ir -2.13 2.78 3.83; Al 4.24 1.96 -2.44; Al -4.24 1.96 -2.43; Al 0.00 -1.54 5.06; Al 4.23 1.91 2.54; Al -4.23 1.91 2.54; Al 0.00 3.70 -4.93; Al 0.00 3.65 5.03; Ir 0.00 -4.08 -4.93; Ir 0.00 -4.14 5.05; Ir 2.12 -0.63 -6.17; Ir -2.13 -0.63 -6.17; Ir 6.35 1.00 1.44; Ir 6.36 1.08 -1.32; Ir -6.35 1.00 1.44; Ir -6.37 1.08 -1.32; Ir 4.24 1.10 -4.93; Ir -4.24 1.10 -4.93; Ir 2.12 -0.66 6.26; Ir -2.12 -0.66 6.26; Al 4.22 -1.48 -4.92; Al -4.23 -1.48 -4.92; Ir 4.23 1.06 5.04; Ir -4.24 1.06 5.04; Al 4.23 -1.53 5.03; Al -4.23 -1.53 5.03; Al 2.12 1.98 -6.16; Al -2.12 1.98 -6.16; Al 2.11 1.93 6.26; Al -2.12 1.93 6.26; Al 2.11 -3.22 -6.15; Al -2.12 -3.22 -6.15; Al 6.35 0.23 -3.69; Al -6.35 0.23 -3.69; Al 2.12 -3.26 6.26; Al -2.12 -3.26 6.26; Al 6.34 0.18 3.81; Al 0.00 0.24 -7.40; Al -6.35 0.18 3.81; Al 0.00 0.21 7.49; Ir 0.00 -2.35 -7.38; Ir 0.00 -2.38 7.48; Ir 0.00 2.85 -7.39; Ir 0.00 2.80 7.47; Al 4.23 0.24 -7.38; Al -4.24 0.24 -7.38; Al 4.23 0.21 7.48; Al -4.24 0.21 7.48; Ir 4.23 -2.35 -7.37; Ir -4.24 -2.35 -7.37; Ir 6.34 -0.62 -6.15; Ir -6.35 -0.62 -6.15; Al 0.00 -4.94 -7.38; Ir 2.12 1.10 -8.57; Ir -2.12 1.11 -8.57; Ir 4.23 -2.38 7.47; Ir -4.24 -2.38 7.47; Ir 6.35 -0.67 6.26; Ir -6.35 -0.67 6.26; Al 2.11 -1.48 -8.61; Al -2.12 -1.49 -8.61; Ir 2.11 1.08 8.67; Ir -2.12 1.08 8.67; Al 0.00 -4.98 7.49; Al 2.11 -1.51 8.71; Al -2.12 -1.51 8.71; Al 2.11 3.70 -8.60; Al -2.12 3.70 -8.60; Al 2.11 3.68 8.70; Al -2.12 3.68 8.70; Ir 0.00 -0.62 -9.83; Ir 0.00 -0.63 9.93; Al 0.00 1.97 -9.85; Al 0.00 1.95 9.95; Al 0.00 -3.22 -9.85; Al 0.00 -3.23 9.96; Ir 4.23 -0.62 -9.82; Ir -4.24 -0.62 -9.82; Ir 6.35 1.10 -8.57; Ir -6.35 1.11 -8.57; Ir 6.35 1.08 8.67; Ir -6.35 1.08 8.67; Ir 4.23 -0.63 9.92; Ir -4.24 -0.63 9.92; Ir 0.00 4.57 -9.83; Al 4.23 1.97 -9.85; Al -4.24 1.97 -9.85; Ir 0.00 4.55 9.92; Al 4.23 1.95 9.95; Al -4.24 1.95 9.95; Al 2.11 0.26 -11.01; Al -2.12 0.26 -11.01; Al 2.11 0.26 11.11; Al -2.12 0.26 11.11; Ir 2.11 -2.35 -10.97; Ir -2.12 -2.35 -10.97; Ir 2.11 -2.35 11.08; Ir -2.12 -2.35 11.08; Ir 2.11 2.84 -10.97; Ir -2.12 2.84 -10.97; Ir 2.11 2.84 11.08; Ir -2.12 2.84 11.08; Ir 0.00 1.14 -12.34; Al 0.00 -1.45 -12.34; Al 6.35 0.26 -11.01; Al -6.35 0.26 -11.01; Al 6.35 0.26 11.11; Al -6.35 0.26 11.11; Al 0.00 3.73 -12.34; Ir 0.00 -4.05 -12.34; Ir 4.23 1.14 -12.34; Ir -4.24 1.14 -12.34; Al 4.23 -1.45 -12.34; Al -4.24 -1.45 -12.34"}, "run_times": ["relaxations with the learned potential PET-MAD, which propose the guest's sites, 3 runs (128 to 160 atoms): 43 to 131 s each on 16 vCPUs (AMD EPYC, Intel Xeon).", "r²SCAN relaxation, 7 runs (128 to 160 atoms): 139 to 1,693 s each on 8 vCPUs (AMD EPYC, Intel Xeon).", "r²SCAN single point, with a search for lower electronic states, in the DFT code (128 atoms): 34 s on one H200.", "r²SCAN single point, with a search for lower electronic states, in the DFT code, 4 runs (128 to 160 atoms): 818 to 1,508 s each on 16 vCPUs (AMD EPYC, Intel Xeon).", "PBEsol stresses of the perfect crystal, for its lattice, in the DFT code (2 atoms): 8 s on 16 vCPUs (AMD EPYC).", "PBEsol single point, with a search for lower electronic states, in the DFT code, 2 runs (128 to 160 atoms): 199 to 267 s each on 16 vCPUs (AMD EPYC, Intel Xeon).", "PBEsol single point, with a search for lower electronic states, in the DFT code, 3 runs (128 to 160 atoms): 16 to 24 s each on one H200.", "RPBE stresses of the perfect crystal, for its lattice, in the DFT code (2 atoms): 8 s on 16 vCPUs (AMD EPYC).", "RPBE single point, with a search for lower electronic states, in the DFT code, 2 runs (128 to 160 atoms): 347 to 1,008 s each on 16 vCPUs (Intel Xeon).", "RPBE single point, with a search for lower electronic states, in the DFT code, 3 runs (128 to 160 atoms): 19 to 29 s each on one H200.", "r²SCAN single point, with a search for lower electronic states, in the DFT code, 4 runs (160 atoms): 49 to 124 s each on one H100.", "r²SCAN relaxation (160 atoms): 16 s on one H200.", "r²SCAN relaxation, 3 runs (160 atoms): 486 to 879 s each on 16 vCPUs (AMD EPYC, Intel Xeon).", "r²SCAN relaxation (160 atoms): 14 s on one H100.", "PBEsol single point, with a search for lower electronic states, in the DFT code, 2 runs (160 atoms): 24 to 27 s each on one H100.", "RPBE single point, with a search for lower electronic states, in the DFT code, 2 runs (160 atoms): 24 to 30 s each on one H100."]}